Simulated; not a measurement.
{"material": "amorphous Bi₅₅Te₄₅ oxide", "nominal_atomic_percent": {"Bi": 20.18, "O": 63.3, "Te": 16.51}, "how_its_cells_were_made": "The learned potential PET-MAD-S 1.6 cooled 6 melts of about 99 atoms (starting temperature 3700 to 4300 K) at 82 to 96 K/ps, with its pressure corrected to DFT's, to 45% of their starting temperature, and then to 300 K in a few ps. VASP, in r²SCAN+rVV10 without spin, then relaxed each glass's atoms and volume at 0 K. Springs kept the hot anions from pairing. So fast a quench leaves more disorder than a real glass has, and the composition may really crystallise or unmix.", "cell": "Number 1 of 6. One cell's values scatter about the glass's.", "atoms_in_the_cell": {"Bi": 20, "O": 62, "Te": 16}, "structure": {"method": "A learned potential's quench, last relaxed in r²SCAN+rVV10 by our DFT code.", "cubic_cell_side_angstrom": 11.862, "positions_angstrom": {"Bi": [[1.09, 11.65, 8.73], [9.8, 5.06, 7.69], [0.75, 2.65, 10.54], [0.6, 9.99, 4.69], [4.06, 5.51, 6.02], [3.98, 8.31, 8.67], [9.38, 8.09, 5.14], [9.68, 10.99, 2.11], [0.72, 9.35, 0.74], [6.96, 5.28, 9.81], [3.33, 7.33, 3.1], [7.31, 8.3, 8.07], [9.09, 1.86, 9.97], [4.26, 2.68, 9.53], [3.73, 10.96, 3.63], [8.45, 4.32, 4.07], [5.9, 1.87, 3.91], [6.11, 8.81, 4.87], [2.59, 1.54, 6.12], [9.42, 9.33, 10.9]], "O": [[2.79, 4.01, 7.51], [0.27, 3.82, 8.84], [2.36, 5.98, 4.63], [5.5, 3.11, 5.68], [11.49, 9.73, 2.53], [10.7, 7.89, 0.08], [6.05, 3.81, 2.87], [5.19, 0.98, 10.93], [0.35, 5.39, 6.5], [2.36, 1.6, 9.51], [7.44, 7.53, 6.06], [0.16, 7.79, 5.06], [8.76, 3.91, 9.17], [4.91, 3.33, 0.29], [10.46, 3.37, 4.1], [2.53, 4.73, 10.12], [1.57, 7.46, 1.44], [7.94, 10.07, 6.14], [2.01, 7.5, 10.5], [2.13, 2.09, 1.47], [10.06, 10.91, 4.54], [10.75, 1.09, 2.07], [11.49, 1.07, 9.76], [3.18, 6.83, 7.38], [5.68, 10.08, 9.6], [10.84, 6.31, 9.66], [3.95, 6.17, 0.25], [8.21, 9.29, 1.08], [10.24, 2.78, 11.54], [7.74, 8.06, 3.48], [2.59, 9.12, 4.02], [10.0, 6.01, 4.99], [4.9, 7.05, 4.65], [8.69, 3.18, 1.96], [4.97, 1.51, 7.92], [4.5, 0.46, 1.73], [9.99, 8.1, 7.34], [3.44, 2.41, 4.0], [8.51, 6.36, 11.4], [2.18, 11.0, 1.85], [6.01, 8.38, 11.65], [5.46, 8.85, 2.37], [8.17, 6.37, 8.53], [7.83, 2.38, 4.75], [7.25, 2.85, 10.84], [10.26, 2.87, 6.86], [0.41, 9.86, 7.07], [11.17, 9.51, 9.49], [7.99, 0.44, 11.52], [0.98, 2.78, 5.15], [7.46, 11.62, 3.85], [3.76, 10.34, 11.64], [10.56, 10.63, 0.12], [5.94, 4.13, 8.15], [2.12, 11.81, 4.67], [5.69, 7.08, 8.84], [0.72, 0.85, 6.98], [7.94, 4.53, 6.32], [3.34, 11.17, 7.73], [4.94, 0.05, 5.58], [3.44, 4.63, 2.3], [5.24, 9.16, 7.09]], "Te": [[6.57, 1.63, 0.24], [10.34, 6.07, 11.42], [10.48, 2.87, 1.62], [5.68, 10.24, 11.44], [11.1, 2.07, 5.44], [1.59, 5.16, 8.41], [0.23, 5.93, 4.73], [11.7, 8.36, 8.08], [8.53, 11.67, 5.37], [2.19, 3.25, 2.93], [5.18, 4.76, 1.42], [2.11, 6.13, 11.72], [5.16, 11.44, 7.44], [6.96, 7.95, 1.62], [3.07, 0.24, 0.57], [6.93, 3.02, 6.93]]}}, "density": {"method": "The volume that VASP's r²SCAN+rVV10 gave after the learned potential's quench.", "known_error": "It was 4% from the measured density (root mean square) in 45 oxide glasses and dense films.", "g_per_cm3": 7.18}, "thermal_conductivity": {"method": "Calculated by the harmonic theory of Allen and Feldman, in r²SCAN+rVV10 without spin, by our plane-wave PAW DFT code. That relaxed the cell's atoms again at its volume, to 0.003 eV/Å, and found its force constants by perturbation theory, at 500 eV and Γ. They were interpolated to 4×4×4 wavevectors, with the long-ranged forces of the Born charges. A mode's diffusivity sums its couplings to the others by the heat flux, and we gave that sum's delta function a Gaussian's standard deviation of 0.76 meV, which is four spacings of the lower half of the modes. The modes have Bose–Einstein statistics, and the structure is frozen at every temperature. Anharmonicity, the long free paths of sound waves, any electrons' heat and a film's interfaces are left out.", "known_error": "It usually reads low, and it failed its check on films. For about 55 bulk oxide glasses at room temperature, it gave a median 0.8 of the measured value, and 0.65 to 1.1 for eight in ten. About a quarter of those were measured as diffusivities, which we multiplied by our own heat capacities. For 19 oxide and nitride films the median was 0.8 too, but that range was 0.5 to 1.6, and it predicted the changes between one laboratory's films no better than assuming none. In–Zn and In–Ga–Zn oxides read 0.45 to 0.75, and no oxide of Hf or Zr could be checked. Other temperatures are nearly unchecked, and the cold values can be much lower still, as Si₃N₄'s was at 100 K.", "at_300_k_w_per_m_k": 0.455, "along_x_y_and_z_at_300_k_w_per_m_k": [0.459, 0.413, 0.494], "by_temperature_w_per_m_k": {"100 K": 0.271, "150 K": 0.344, "200 K": 0.395, "250 K": 0.43, "300 K": 0.455, "400 K": 0.486, "500 K": 0.503, "600 K": 0.513}}, "dielectric_response": {"method": "Perturbation theory in r²SCAN+rVV10 by our DFT code, on a shifted 2×2×2 mesh, with the ions' part from the harmonic modes at Γ. One soft mode can dominate that part in a cell.", "known_error": "These weren't themselves checked against measurements. In 356 oxide cells both constants were a median 2% above those of a method in VASP, whose static constant erred by about 25% against measured oxides. That one was 1.6 to 1.8 times too high for five of nine films with much La or Zr, and only 0.4 to 0.6 of the four highest measured constants, those of Nb₂O₅, SrTa₂O₆, LaLuO₃ and a bismuth borate.", "electronic_dielectric_constant": 4.93, "static_dielectric_constant": 33.9, "mean_born_charges_e": {"Bi": 4.26, "O": -2.38, "Te": 3.88}}, "run_times": ["r²SCAN+rVV10 relaxation, perturbation theory with a field and Allen–Feldman sums in our DFT code (98 atoms): 699 s on 16 vCPUs (AMD EPYC)."]}